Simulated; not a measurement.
{"formula": "GaN", "space_group": "P6_3mc", "property": "the thermal expansion, the Grüneisen parameter, and the volume and bulk modulus when warm", "method": {"name": "quasi-harmonic phonons, starting from the crystal as relaxed in r²SCAN", "program": "The DFT code; the learned potential PET-OMAD; the learned potential PET-MAD; the learned potential PET-OMat", "settings": {"functional": "r2SCAN", "axes": false}, "run_in": "r²SCAN", "by_quantity": ["bulk modulus: r²SCAN, Reuss's bound at 300 K", "Grüneisen parameter: r²SCAN, quasi-harmonic to first order, at 300 K", "heat capacity: r²SCAN, quasi-harmonic to first order, at constant pressure, with the electrons' part, if any, at 300 K", "linear thermal expansion: r²SCAN, quasi-harmonic to first order, at 300 K; a mean over directions", "mean linear thermal expansion: r²SCAN, quasi-harmonic to first order; a mean over directions"], "in_general": "Phonons at a few wavevectors are calculated with the crystal pulled and pushed, after relaxing it in the chosen functional. Grüneisen's relation gives the expansion, at the volume of 0 K. Further anharmonicity and magnetic disorder are left out. For 50 simple crystals at 300 K, PBEsol and r²SCAN were typically 5–10% off measurement, and one time in ten a quarter off (Adachi, 2009; Corruccini and Gniewek, 1961; others). The DFT code gives the forces and stresses. Our own scripts take the compliance and the phonons by finite differences, and sum over the modes. Learned potentials, on structures that they relaxed, usually guide the choice of wavevectors and swelling.", "caveats": ["Learned potentials only chose its wavevectors and screened its stability.", "This first-order formula was chosen here over the full quasi-harmonic one because it matched measured expansions better, and this crystal may have been among those compared."]}, "caution": "Some of these results are doubtful; see the notes after them.", "structure": {"cell": {"a": 3.183, "c": 5.183}, "sites": [["Ga", "2b", "1/3", "2/3", 0], ["N", "2b", "1/3", "2/3", 0.3769]], "relaxed_in": "r²SCAN", "starting_structure": "a calculated one from the Materials Project"}, "values": {"mean_linear_thermal_expansion_at_300_K_by_r²SCAN_in_10⁻⁶/K": 3.9, "mean_linear_thermal_expansion_from_300_to_1000_K_by_r²SCAN_in_10⁻⁶/K": 5.4, "mean_Grüneisen_parameter_at_300_K_by_r²SCAN": 0.88, "thermal_pressure_coefficient_at_300_K_by_r²SCAN_in_MPa/K": 2.24, "Reuss_bulk_modulus_at_300_K_by_r²SCAN_in_GPa": "191.0 (and 197.0 at 0 K without vibrations)", "heat_capacity_at_constant_pressure_at_300_K_by_r²SCAN_in_J/(K·mol_of_atoms)": 17.6, "volume_at_300_K_with_vibrations_by_r²SCAN_in_Å³_per_atom": "11.47 (and 11.37 without them)", "mean_linear_thermal_expansion_at_300_K_in_the_full_quasi-harmonic_approximation_by_r²SCAN_in_10⁻⁶/K": 3.9, "share_of_the_positive_part_of_the_expansion_at_300_K_that_modes_with_a_negative_Grüneisen_parameter_cancel_by_r²SCAN_in_%": 0}, "notes_on_the_results": {"notes": ["Thermal expansion, quasi-harmonic to first order, in the DFT code with r²SCAN. The phonons are frozen waves at 2 special wavevectors, in supercells of up to 16 atoms, with the crystal pulled and pushed by up to 0.8%. The wavevectors were chosen by the learned potentials PET-OMAD and PET-MAD, which give 4.3 and 4.2 × 10⁻⁶/K for the mean coefficient, on structures that the potentials relaxed and DFT didn't. In our tests such a set typically missed a denser one's mean coefficient by 1%, and one time in ten by 4%.", "At 300 K the mean linear coefficient is 3.9 × 10⁻⁶/K. The mean coefficient is 0.8 at 100 K, 2.5 at 200 K, 4.7 at 400 K, 5.2 at 500 K, 5.7 at 700 K, 6.0 at 1000 K and 6.1 at 1300 K, and averages 5.4 from 300 to 1000 K. The modes and the stiffness are kept as at 0 K, so a real crystal's coefficient usually rises further when hot.", "At 300 K the coefficient is the mean Grüneisen parameter, 0.88, times the heat capacity, 2.55 J/(K cm³), over three times the bulk modulus, 192.1 GPa by Reuss's bound, all at the volume that zero-point motion gives at 0 K. The first two multiply to the thermal pressure coefficient, by which the pressure rises at fixed volume: 2.24 MPa/K. The full quasi-harmonic approximation, which lets the crystal soften as it swells and here, as a simplification, takes each frequency as a straight line in the strain, gives 3.9 × 10⁻⁶/K, and in insulators tends to overshoot.", "The lower half of the modes, at 214 cm⁻¹ on average and with 93% of their kinetic energy on Ga, have a Grüneisen parameter of 0.59, and add 1.7 × 10⁻⁶/K to the mean coefficient. For the upper half (626 cm⁻¹, 93% on N) those are 1.42 and 2.2. In our test, a finer set of wavevectors typically moved such a parameter by under 0.1, but by up to 0.4, and a frequency by up to 6%. Modes with a negative Grüneisen parameter cancel under 1% of what the rest adds.", "Zero-point motion changes the static crystal's volume by +0.69%, and warming to 300 K by a further +0.15%, which makes 11.47 Å³ per atom. That takes the bulk modulus from the static crystal's 197.0 GPa to 191.0. The heat capacity at 300 K is 17.6 J/(K·mol of atoms) at constant volume, and 17.6 at constant pressure.", "The calculated modes' frequencies follow, in cm⁻¹ at the volume of 0 K, with each one's Grüneisen parameter under an even pressure in brackets. At q = (1/4, 0, 1/4), which stands for 50.0% of the zone: 124 (−0.03), 127 (0.13), 170 (0.13), 216 (0.75), 235 (1.08), 294 (1.15), 2 × 563 (1.53), 582 (1.52), 620 (1.42), 685 (1.27), 713 (1.18). At q = (1/4, 1/4, 1/4), which stands for 50.0% of the zone: 159 (0.08), 194 (0.58), 212 (0.52), 229 (0.69), 294 (1.07), 309 (1.11), 570 (1.57), 601 (1.46), 626 (1.41), 634 (1.40), 668 (1.31), 689 (1.25). Here q is in the reciprocal axes of the conventional cell.", "In DFT the crystal is stable at the wavevectors that were calculated, near the volume that zero-point motion gives it, and hasn't been tested elsewhere. It is stable throughout the zone in the learned potentials PET-OMAD, PET-MAD and PET-OMat, on structures that the potentials relaxed and DFT didn't. Left out are defects, melting and other changes of phase, and any anharmonicity beyond the modes' shift with strain."], "on_the_method": {"caveats": ["The wavevectors were chosen by the learned potentials PET-OMAD and PET-MAD, which give 4.3 and 4.2 × 10⁻⁶/K for the mean coefficient, on structures that the potentials relaxed and DFT didn't. In our tests such a set typically missed a denser one's mean coefficient by 1%, and one time in ten by 4%.", "For the upper half (626 cm⁻¹, 93% on N) those are 1.42 and 2.2. In our test, a finer set of wavevectors typically moved such a parameter by under 0.1, but by up to 0.4, and a frequency by up to 6%."]}}, "run_times": {"this_calculation": ["The learned potential PET-OMAD, relaxation, and quasi-harmonic phonons in supercells (4-atom unit cell): 44 s on 4 vCPUs (AMD EPYC).", "The learned potential PET-MAD, relaxation, and quasi-harmonic phonons in supercells (4-atom unit cell): 55 s on 4 vCPUs (AMD EPYC).", "The learned potential PET-OMat, relaxation, and quasi-harmonic phonons in supercells (4-atom unit cell): 44 s on 4 vCPUs (AMD EPYC).", "r²SCAN single point, 10 runs (4 atoms, 600 k-points): 3 to 5 s each on 4 vCPUs (Intel Xeon), summing to 38 s.", "r²SCAN single point, 28 runs (16 atoms): from 8 s (120 k-points) to 32 s (140 k-points) on 16 vCPUs (Intel Xeon), summing to 7.2 min.", "Together these used 2.1 vCPU-hours."]}}